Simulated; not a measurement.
{"formula": "WSe2", "space_group": "P6_3/mmc", "property": "the optical frequencies, with the atoms that move in each", "method": {"name": "lattice dynamics at Γ, starting from the crystal as relaxed in SCAN", "program": "VASP 6.6.1", "run_in": "SCAN", "as_run": ["VASP calculated the vibrations at Γ from displacements in SCAN, for the relaxed crystal."], "in_general": "The harmonic frequencies at the zone centre of the primitive cell are calculated in the ground state's own method and magnetic order, for a metal or an insulator. They leave out the longitudinal shift, anharmonicity and the rest of the zone, so they can't show that a crystal is stable. Against 15 or more crystals' measurements, r²SCAN's and HSE06's highest frequency was typically 2 or 3% off, more if soft. Our DFT code gives the force constants, or VASP the forces on displaced atoms, from which our own scripts take them. The scripts impose the crystal's symmetry and the acoustic sum rule, and find the modes."}, "notes": ["VASP calculated the vibrations at Γ from displacements in SCAN, for the relaxed crystal."], "caution": "Some of these results are doubtful; see the notes after them.", "structure": {"cell": {"a": 3.295, "c": 13.575}, "sites": [["W", "2c", "1/3", "2/3", 0.25], ["Se", "4f", "1/3", "2/3", 0.6279]], "relaxed_in": "SCAN", "starting_structure": "a measured one from the Crystallography Open Database"}, "values": {"lowest_optical_vibration_at_Γ_in_cm⁻¹": 16, "highest_vibration_at_Γ_without_the_longitudinal_shift_in_cm⁻¹": 310}, "notes_on_the_results": {"notes": ["Optical vibrations at Γ in cm⁻¹, each with the element that has the largest share of its kinetic energy: 16 (×2, 54% W), 26 (54% W), 175 (×2, 100% Se), 176 (×2, 100% Se), 248 (×2, 54% Se), 248 (×2, 54% Se), 251 (100% Se), 253 (100% Se), 309 (54% Se), 310 (54% Se). In a polar crystal these are the transverse frequencies.", "The lowest frequency is too near zero to tell whether the crystal would distort, since for such a vibration a real one under 20 cm⁻¹ can't be told from an imaginary one.", "Each element's frequency in cm⁻¹, if one of its atoms moved in every primitive cell, all in step, with the other atoms held, as a root mean square over sites and directions: W 184 and Se 201. That leaves out the forces between an atom and its own copies, the nearest 3.3 Å away, so an atom that moved alone could be far faster. The root mean square of all the frequencies at Γ, with the three acoustic ones as zero, is 196 cm⁻¹."], "on_the_method": {"caveats": ["The lowest frequency is too near zero to tell whether the crystal would distort, since for such a vibration a real one under 20 cm⁻¹ can't be told from an imaginary one."]}}, "run_times": {"this_calculation": ["VASP, SCAN forces in one displaced cell for Γ phonons, 6 runs (6 atoms, 128 k-points): 1.7 to 8.0 min each on 16 vCPUs (AMD EPYC), summing to 29 min."]}}